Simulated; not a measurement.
{"formula": "CoBr2", "space_group": "P-3m1", "property": "a magnetic insulator's quasiparticle gap, and each spin's band edges", "method": {"name": "spin-polarised G₀W₀, starting from the crystal as relaxed in r²SCAN+U+rVV10 (U = 2.3 eV on Co)", "program": "VASP 6.6.1; our DFT code", "settings": {"start": "r²SCAN+U"}, "as_run": ["The shifts are those of like states in self-consistent r²SCAN+U, at the edges' k-points and others near them in energy. That run has a U of 4 eV, starts from the collinear filling of the d orbitals, and tries no other."], "by_quantity": ["band gap, least direct gap: G₀W₀ from r²SCAN+U", "band gap: G₀W₀ from r²SCAN+U with spin–orbit coupling"], "spin_orbit_shift_from": {"band gap": "r²SCAN+U"}, "in_general": "One step of many-body perturbation theory corrects each spin's band edges, in the ground state's magnetic order. Multiplets and phonons are left out, as is spin–orbit coupling unless named. Against 15 magnets' measured, mostly optical gaps, G₀W₀ from r²SCAN missed by 0.35 eV on average. From HSE06 it was near for Mn²⁺, and otherwise 0.8–1.8 eV too wide. In one more, nearly gapless in r²SCAN, both were far too narrow. VASP calculates every self-energy. Our own scripts extrapolate its results in mesh and basis, carry the basis's effect from state to state by a fit, interpolate between k-points, and add spin–orbit shifts from r²SCAN+U, or else PBEsol+U.", "caveats": ["In tests on several magnets, a second GW code with other pseudopotentials gave gaps up to 0.6 eV wider or narrower, which the stated numerical error doesn't cover."]}, "caution": "Some of these results are doubtful; see the notes after them.", "values": {"band_gap_by_G₀W₀_from_r²SCAN+U_in_eV": 4.25, "least_direct_gap_within_one_spin_by_G₀W₀_from_r²SCAN+U_in_eV": 4.34, "splitting_of_the_conduction_edge_between_the_spins_by_G₀W₀_from_r²SCAN+U_in_eV": 0, "splitting_of_the_valence_edge_between_the_spins_by_G₀W₀_from_r²SCAN+U_in_eV": 0, "edges_in_opposite_spins_by_G₀W₀_from_r²SCAN+U": false, "band_gap_of_the_r²SCAN+U_run_from_which_G₀W₀_starts_in_eV": 2.73, "margin_from_the_conduction_edge_up_to_the_lowest_empty_d_level_by_G₀W₀_from_r²SCAN+U_in_eV": 0, "band_gap_by_G₀W₀_from_r²SCAN+U_with_spin–orbit_coupling_in_eV": 4.28, "splitting_of_the_conduction_edge_between_the_spins_by_G₀W₀_from_r²SCAN+U_with_spin–orbit_coupling_in_eV": 0, "margin_from_the_conduction_edge_up_to_the_lowest_empty_d_level_by_G₀W₀_from_r²SCAN+U_with_spin–orbit_coupling_in_eV": 0}, "structure": {"cell": {"a": 3.745, "c": 6.101}, "sites": [["Co", "1a", 0, 0, 0], ["Br", "2d", "1/3", "2/3", 0.2356]], "relaxed_in": "r²SCAN+U+rVV10 (U = 2.3 eV on Co)", "starting_structure": "a calculated one from the Materials Project"}, "notes_on_the_results": {"notes": ["G₀W₀ from r²SCAN+U, by VASP, on its structure and magnetic order from r²SCAN+U+rVV10, with the screening's full dependence on frequency and without spin–orbit coupling or phonons. The start has a U of 2.3 eV on Co, on which the result depends. G₀W₀'s self-energy takes that term's place.", "Band gap by G₀W₀: 4.25 eV, indirect. The least direct gap is 4.34 eV. That is in the zone of the magnetic cell, which is twice as large as the crystal's primitive cell and folds its bands. In r²SCAN+U+rVV10 the valence-band top lies elsewhere.", "By their charge within the atoms' spheres, the states at the top are 60% Co d and 25% Br p, and those at the bottom 77% Co d. In these runs r²SCAN+U's own gap is 2.73 eV, and these two states lie 3.10 eV apart in it. The electrons' permittivity ε∞, in the RPA on r²SCAN+U's orbitals, is 3.7 on the finest mesh. The quasiparticles' weights Z are 0.72 at the top and 0.70 at the bottom.", "Convergence: meshes of 18 and 32 k-points, with the screening and the empty bands cut off at 100 eV, put the two edge states 4.58 eV apart. Extrapolating the mesh changes that by +0.01 eV, and extrapolating the basis by −0.34 eV. These steps are numerical, and only their sum is G₀W₀'s gap. The basis's effect was found on a coarse mesh, with cutoffs of up to 370 eV, and carried to these states by a fit on their orbitals. The gap's numerical error is about ±0.13 eV, mostly from the basis.", "With spin–orbit coupling and the spins along c, the gap is 4.28 eV. The shifts are those of like states in self-consistent r²SCAN+U, at the edges' k-points and others near them in energy. That run has a U of 4 eV, starts from the collinear filling of the d orbitals, and tries no other."], "on_the_method": {"caveats": ["Its least direct gap is in the zone of its magnetic cell, which is larger than the crystal's primitive cell and folds its bands, so an indirect gap can appear direct.", "The gap's numerical error is about ±0.13 eV, mostly from the basis."], "uncertainty_of_the_calculation": {"band gap": "0.13 eV"}}}, "run_times": {"this_calculation": ["Our DFT code, r²SCAN+U+rVV10 single point with band energies (6 atoms, 300 k-points, bands at 8 k-points, spin-polarised): 11 s on 4 vCPUs (AMD EPYC)."]}}